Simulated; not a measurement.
{"formula": "La2Fe2I", "space_group": "P6_3/mmc", "property": "surface energy and work function", "of": {"face": "(1 0 -1 3)", "termination": "I, with LaFe at 0.26 Å beneath it as cut"}, "method": {"name": "r²SCAN+rVV10 on a slab", "program": "dft", "known_error": "In our r²SCAN tests on four faces of Fe and Ni, work functions were 0.25 to 1.0 eV too low, and Fe's mean surface energy matched measurement; other magnets' are untested."}, "notes": ["The surface stress is rough: in our test on one face of a metal, it went from 0.8 to 1.9 N/m with the mesh and the thickness.", "The moments are sizes, for each element's outermost atoms, however deep those lie. Each is within a sphere whose radius is about 0.4 of its atom's shortest bond, so a change in that bond at the face changes the value by that alone.", "The cut breaks 11.6 La–Fe (3.00 to 3.10 Å), 6.9 La–I (3.50 to 3.51 Å), 3.5 Fe–Fe (2.39 to 2.40 Å) and 1.2 La–La (3.84 Å) bonds per nm², for the two new faces together.", "The slab is bare and stoichiometric. A learned potential (PET-OMat) chose its cut and starting positions, from which r²SCAN+rVV10 relaxed it. A reconstruction may have been missed, and no other thickness was tried.", "The values leave out spin–orbit coupling.", "The remaining notes are on the crystal's structure and ground state.", "A non-collinear magnetic order, of which none was calculated, may be lower.", "r²SCAN+rVV10 can give a metal moments that are too large, or that the real one lacks, and can choose the wrong order.", "r²SCAN puts the magnetic metals Cr, Fe and Co too low in energy beside many of their compounds, so this crystal's energy above the hull may be too high."], "caution": "Some of these results are doubtful; see the notes after them.", "structure": {"cell": {"a": 4.14, "c": 17.938}, "sites": [["La", "4e", 0, 0, 0.107], ["Fe", "4f", "1/3", "2/3", 0.5027], ["I", "2c", "1/3", "2/3", 0.25]], "relaxed_in": "r²SCAN+rVV10", "starting_structure": "a measured one from the Crystallography Open Database", "slab": {"atoms": 80, "thickness_A": 12.3, "surface_cell": {"a": 8.25, "b": 21.02, "gamma": 95.2}}}, "values": {"surface_energy_J_per_m2": 1.05, "work_function_eV": 2.92, "tensile_surface_stress_averaged_over_directions_N_per_m": 0.4, "outer_atoms_move_out_from_slab_middle_A": {"I": 0.05}, "moment_within_spheres_of_topmost_atoms_μB": {"Fe": 2.71}, "their_moment_within_spheres_in_the_crystal_μB": {"Fe": 2.33}}, "ground_state": {"method": "r²SCAN+rVV10", "program": "dft", "energy_above_hull_meV_per_atom": 71, "magnetic_order": "antiferromagnetic"}, "notes_on_the_results": {"notes": ["Relaxing forms new La–Fe bonds of 2.13 Å in place of severed ones.", "The slab was started in the crystal's magnetic order, and no other was tried at the face. Some Fe atoms near a face lost over 1.5 μB. That may be real, but the run may also have settled in a higher state, which would make its values false.", "Another cut of this face gives 1.04 J/m².", "The remaining notes are on the crystal's structure and ground state.", "In its magnetic order, a distortion strains the crystal by up to 0.8% and shifts atoms by up to 0.01 Å, which is averaged out in the structure that is given."]}, "run_times": {"this_property": ["The learned potential PET-OMat, first guess at the structure, which DFT may not use (20 atoms): 8 s on 4 vCPUs (Intel Xeon).", "The learned potential PET-OMat, screening and relaxations of candidate slabs, 3 runs (at most 96 atoms): from 1.9 min to 3.0 min (both of those: 1 face) on 16 vCPUs, summing to 7.0 min.", "r²SCAN+rVV10 relaxation in a fixed cell, 3 runs (40 atoms, spin-polarised, cell with vacuum): from 7.4 min (30 k-points, 5 steps) to 9.2 min (18 k-points, 8 steps) on 16 vCPUs (AMD EPYC), summing to 25 min.", "r²SCAN+rVV10 relaxation in a fixed cell, 2 runs (80 atoms, 10 k-points, spin-polarised, cell with vacuum, 8 steps): 4.9 to 5.8 min each on 32 vCPUs (AMD EPYC).", "r²SCAN+rVV10 single point, 8 runs (spin-polarised): from 96 s (20 atoms, 468 k-points) to 13 min (80 atoms, 21 k-points, cell with vacuum) on 16 vCPUs (AMD EPYC), summing to 52 min.", "Together these used 28 vCPU-hours.", "These runs were for 5 cuts of its faces together."]}}